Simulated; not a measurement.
{"formula": "Rb4PbO4", "space_group": "P-1", "property": "Bader charges", "method": {"name": "r²SCAN, with Bader's analysis of the density", "program": "our DFT code", "known_error": "In our tests on over 100 crystals, our DFT code's and VASP's mean charges of an element differed by 0.01 e in the median, and by about 0.3 e at most, in perchlorates, where our DFT code's match a calculation with all the electrons."}, "notes": ["A Bader charge is not an oxidation state: in a salt it's usually smaller, and in an alloy it also counts how the atoms share the space.", "Our own script averages the atoms' charges, and gives any maximum of the density on a bond between two like atoms of a non-metal or metalloid to those atoms.", "The values leave out spin–orbit coupling.", "The remaining notes are on the crystal's structure and ground state.", "The gap in r²SCAN is typically 20 to 30% too narrow, by our tests."], "values": {"mean_charges_e": {"Rb": 0.83, "Pb": 1.77, "O": -1.27}, "mean_basin_volumes_Å3": {"Rb": 27.2, "Pb": 20.4, "O": 19.8}}, "structure": {"cell": {"a": 6.861, "b": 6.887, "c": 10.253, "alpha": 71.52, "beta": 78.94, "gamma": 66.95}, "sites": [["Rb", "2i", 0.2168, 0.4636, 0.1191], ["Rb", "2i", 0.2407, 0.2627, 0.5303], ["Rb", "2i", 0.2513, 0.9164, 0.3333], ["Rb", "2i", 0.2774, 0.0077, 0.9407], ["Pb", "2i", 0.2789, 0.6544, 0.7466], ["O", "2i", 0.0319, 0.8008, 0.8794], ["O", "2i", 0.121, 0.6645, 0.5893], ["O", "2i", 0.4648, 0.3413, 0.8545], ["O", "2i", 0.4707, 0.8457, 0.6899]], "relaxed_in": "r²SCAN", "starting_structure": "a calculated one from the Materials Cloud three-dimensional crystals database, as copied in the data set Massive Atomic Diversity"}, "ground_state": {"method": "r²SCAN", "program": "our DFT code", "energy_above_hull_meV_per_atom": 0, "magnetic_order": "none"}, "run_times": {"this_property": ["Our DFT code, r²SCAN single point with Bader charges (18 atoms, 108 k-points): 18 s on 16 vCPUs (AMD EPYC)."]}}